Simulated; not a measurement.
{"formula": "AuIn3Sn", "space_group": "C2/m", "property": "Bader charges", "method": {"name": "r²SCAN, with Bader's analysis of the density", "program": "our DFT code", "known_error": "In our tests on over 100 crystals, our DFT code's and VASP's mean charges of an element differed by 0.01 e in the median, and by about 0.3 e at most, in perchlorates, where our DFT code's match a calculation with all the electrons."}, "notes": ["A Bader charge is not an oxidation state: in a salt it's usually smaller, and in an alloy it also counts how the atoms share the space.", "Our own script averages the atoms' charges, and gives any maximum of the density on a bond between two like atoms of a non-metal or metalloid to those atoms.", "Electrons between the atoms, as in an electride, count as an atom's unless the density has a maximum there.", "The values leave out spin–orbit coupling.", "The remaining notes are on the crystal's structure and ground state.", "r²SCAN puts grey tin, the reference for Sn, about 0.1 eV per atom too far below white tin, the metal (against the real difference in Mehl et al., arXiv:2010.07168). So a metal's formation energy can be about 0.1 eV too high for each Sn atom, as our fit to measured intermetallics also finds, with a wide scatter. That changes its energy above the hull only where elemental Sn is a competing phase."], "structure": {"cell": {"a": 10.88, "b": 8.909, "c": 6.638, "beta": 127.11}, "sites": [["Au", "4i", 0.2428, 0, 0.358], ["In", "4i", 0.4507, 0, 0.2196], ["In", "8j", 0.2273, 0.303, 0.2488], ["Sn", "4i", 0.0628, 0, 0.8096]], "relaxed_in": "r²SCAN", "starting_structure": "a calculated one from the Alexandria database"}, "values": {"mean_charges_e": {"Au": -1.1, "In": 0.3, "Sn": 0.19}, "mean_basin_volumes_Å3": {"Au": 25.6, "In": 24.9, "Sn": 27.9}}, "ground_state": {"method": "r²SCAN", "program": "our DFT code", "energy_above_hull_meV_per_atom": 123, "magnetic_order": "none"}, "run_times": {"this_property": ["Our DFT code, r²SCAN single point with Bader charges (10 atoms, 360 k-points): 21 s on 16 vCPUs (AMD EPYC)."]}}